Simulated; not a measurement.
{"formula": "RbNiU2S4", "space_group": "Cmcm", "property": "Bader charges", "method": {"name": "r²SCAN, with Bader's analysis of the density", "program": "our DFT code", "known_error": "In our tests on over 100 crystals, our DFT code's and VASP's mean charges of an element differed by 0.01 e in the median, and by about 0.3 e at most, in perchlorates, where our DFT code's match a calculation with all the electrons."}, "notes": ["Sites are numbered by element in the order of the structure's list, and are given only where an element's atoms differ by 0.05 e or more.", "A Bader charge is not an oxidation state: in a salt it's usually smaller, and in an alloy it also counts how the atoms share the space.", "Our own script averages the atoms' charges, and gives any maximum of the density on a bond between two like atoms of a non-metal or metalloid to those atoms.", "Electrons between the atoms, as in an electride, count as an atom's unless the density has a maximum there.", "The values leave out spin–orbit coupling.", "The remaining notes are on the crystal's structure and ground state.", "A partly filled 5f shell has several states in r²SCAN, and a calculation can end in one that is up to 0.1 eV per atom above the lowest, with another gap and another ranking of the magnetic orders. In our tests, r²SCAN's volumes for metals with moments on uranium ran from 4% too small to 7% too large.", "DFT can miss strong correlation in the 5f bands of uranium, so the real states at the Fermi level may be quite different.", "r²SCAN can give a metal moments that are too large, or that the real one lacks, and can choose the wrong order."], "caution": "The crystal's structure or ground state is in some doubt; see the notes after the results.", "values": {"mean_charges_e": {"Rb": 0.8, "Ni": 0.29, "U": 1.9, "S": -1.22}, "charges_of_unlike_sites_e": {"S1": -1.35, "S2": -1.11, "S3": -1.22}, "mean_basin_volumes_Å3": {"Rb": 24.9, "Ni": 13.3, "U": 20.7, "S": 26.6}}, "structure": {"cell": {"a": 3.91, "b": 14.008, "c": 13.574}, "sites": [["Rb", "4c", 0, 0.0964, 0.25], ["Ni", "4c", 0, 0.8285, 0.25], ["U", "8f", 0, 0.3631, 0.0606], ["S", "4a", 0, 0, 0], ["S", "4c", 0, 0.4134, 0.25], ["S", "8f", 0, 0.2659, 0.6152]], "relaxed_in": "r²SCAN", "starting_structure": "a calculated one from the Alexandria database"}, "ground_state": {"method": "r²SCAN", "program": "our DFT code", "energy_above_hull_meV_per_atom": 25, "magnetic_order": "ferromagnetic", "kind_of_order_is_decided_in_this_method": false}, "notes_on_the_results": {"notes": ["The remaining notes are on the crystal's structure and ground state.", "The ground state's moments on uranium are the spins alone, without the orbital moments that spin–orbit coupling brings. The real moments on uranium, and their order, may be quite different, and in many such metals they vanish.", "The magnetic order is undecided, since the runs disagree on how the lowest states rank."]}, "run_times": {"this_property": ["Our DFT code, r²SCAN single point with Bader charges (16 atoms, 240 k-points, spin-polarised): 14 min on 16 vCPUs (Intel Xeon)."]}}